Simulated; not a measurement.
{"formula": "AlW2MoO8", "space_group": "P2/c", "property": "infrared spectrum", "method": {"name": "r²SCAN+U (U = 3 eV on W and 2.7 eV on Mo), from the harmonic vibrations at Γ and the Born charges, with those charges from Berry phases, and with the electronic permittivity in HSE06", "program": "dft", "known_error": "In our tests of r²SCAN on 200 measured infrared and Raman lines of 41 crystals, half of the frequencies were within 1.6% and nine in ten within 7%, soft ones worst, but no intensity was compared with a measurement; none of those tests was on a magnet."}, "notes": ["In our tests HSE06's electronic permittivity was 5% below the measured one in MnO, and 7 to 25% below PBEsol+U's in four oxides.", "By symmetry, the optical modes are 17Ag + 19Bg, seen in Raman spectra alone; and 16Au + 17Bu, seen in infrared spectra alone.", "Only a few kinds of bond are examined in naming a mode's motion, so it may also stretch others.", "The lines are at their harmonic, transverse frequencies. Stability away from Γ wasn't calculated. Intensities are areas, averaged over directions and for a mole of the formula as it's written. A relative one has the largest as 100, and is null where symmetry forbids the line. Brackets give the direction of the field that is absorbed. Only the main shares of the kinetic energy are given.", "The values leave out spin–orbit coupling.", "The remaining notes are on the crystal's structure and ground state.", "The gap in r²SCAN+U may be too narrow, but a U on Mo or W can also open a gap in a crystal that is really a metal.", "The magnetic orders were compared without spin–orbit coupling, which is strong on W, and can change which is lowest.", "r²SCAN+U can choose the wrong magnetic order, or give one to a crystal that really has none."], "caution": "Some of these results are doubtful; see the notes after them.", "values": {"infrared_active_lines": 33, "strongest_line_cm-1": 317, "its_intensity_km_per_mol": 2008, "total_intensity_km_per_mol": 14466, "highest_polar_longitudinal_frequency_cm-1": 824, "lines": [{"frequency_cm-1": 106, "symmetry": "Au (∥ b)", "relative_intensity": 0, "raman_active": false, "kinetic_energy": "W 89%"}, {"frequency_cm-1": 106, "symmetry": "Bu (⊥ b)", "relative_intensity": 1, "raman_active": false, "kinetic_energy": "W 77%, O 18%"}, {"frequency_cm-1": 115, "symmetry": "Ag", "relative_intensity": null, "raman_active": true, "kinetic_energy": "W 83%"}, {"frequency_cm-1": 115, "symmetry": "Bg", "relative_intensity": null, "raman_active": true, "kinetic_energy": "W 81%"}, {"frequency_cm-1": 144, "symmetry": "Bg", "relative_intensity": null, "raman_active": true, "kinetic_energy": "W 83%"}, {"frequency_cm-1": 147, "symmetry": "Ag", "relative_intensity": null, "raman_active": true, "kinetic_energy": "W 78%, Mo 15%"}, {"frequency_cm-1": 158, "symmetry": "Au (∥ b)", "relative_intensity": 1, "raman_active": false, "kinetic_energy": "W 83%, O 16%"}, {"frequency_cm-1": 169, "symmetry": "Bg", "relative_intensity": null, "raman_active": true, "kinetic_energy": "Mo 53%, W 24%, O 22%"}, {"frequency_cm-1": 186, "symmetry": "Bu (⊥ b)", "relative_intensity": 4, "raman_active": false, "kinetic_energy": "Mo 52%, O 28%, W 19%"}, {"frequency_cm-1": 187, "symmetry": "Bg", "relative_intensity": null, "raman_active": true, "kinetic_energy": "Mo 55%, O 26%, W 18%"}, {"frequency_cm-1": 191, "symmetry": "Ag", "relative_intensity": null, "raman_active": true, "kinetic_energy": "Mo 39%, O 29%, W 23%"}, {"frequency_cm-1": 207, "symmetry": "Bg", "relative_intensity": null, "raman_active": true, "kinetic_energy": "W 47%, Mo 28%, O 22%"}, {"frequency_cm-1": 208, "symmetry": "Bu (⊥ b)", "relative_intensity": 14, "raman_active": false, "kinetic_energy": "Mo 48%, O 27%, W 21%"}, {"frequency_cm-1": 214, "symmetry": "Ag", "relative_intensity": null, "raman_active": true, "kinetic_energy": "W 75%, O 23%"}, {"frequency_cm-1": 231, "symmetry": "Au (∥ b)", "relative_intensity": 0, "raman_active": false, "kinetic_energy": "Mo 62%, W 20%, O 17%"}, {"frequency_cm-1": 242, "symmetry": "Bg", "relative_intensity": null, "raman_active": true, "kinetic_energy": "O 76%, W 17%"}, {"frequency_cm-1": 252, "symmetry": "Bu (⊥ b)", "relative_intensity": 0, "raman_active": false, "kinetic_energy": "O 80%"}, {"frequency_cm-1": 270, "symmetry": "Bu (⊥ b)", "relative_intensity": 13, "raman_active": false, "kinetic_energy": "O 70%, W 16%"}, {"frequency_cm-1": 273, "symmetry": "Bg", "relative_intensity": null, "raman_active": true, "kinetic_energy": "O 71%, Al 17%"}, {"frequency_cm-1": 284, "symmetry": "Bu (⊥ b)", "relative_intensity": 33, "raman_active": false, "kinetic_energy": "O 81%"}, {"frequency_cm-1": 284, "symmetry": "Ag", "relative_intensity": null, "raman_active": true, "kinetic_energy": "O 54%, Mo 24%, W 18%"}, {"frequency_cm-1": 291, "symmetry": "Ag", "relative_intensity": null, "raman_active": true, "kinetic_energy": "O 59%, Al 29%"}, {"frequency_cm-1": 295, "symmetry": "Au (∥ b)", "relative_intensity": 2, "raman_active": false, "kinetic_energy": "O 61%, Al 21%, W 17%"}, {"frequency_cm-1": 301, "symmetry": "Au (∥ b)", "relative_intensity": 0, "raman_active": false, "kinetic_energy": "O 68%, Al 22%"}, {"frequency_cm-1": 317, "symmetry": "Au (∥ b)", "relative_intensity": 100, "raman_active": false, "kinetic_energy": "O 62%, Al 34%", "motion": "stretches Al–O"}, {"frequency_cm-1": 324, "symmetry": "Ag", "relative_intensity": null, "raman_active": true, "kinetic_energy": "O 90%"}, {"frequency_cm-1": 325, "symmetry": "Bu (⊥ b)", "relative_intensity": 37, "raman_active": false, "kinetic_energy": "O 54%, Al 29%"}, {"frequency_cm-1": 331, "symmetry": "Bg", "relative_intensity": null, "raman_active": true, "kinetic_energy": "O 58%, Al 32%"}, {"frequency_cm-1": 342, "symmetry": "Ag", "relative_intensity": null, "raman_active": true, "kinetic_energy": "O 71%, Al 26%", "motion": "stretches Al–O"}, {"frequency_cm-1": 348, "symmetry": "Bg", "relative_intensity": null, "raman_active": true, "kinetic_energy": "O 86%"}, {"frequency_cm-1": 360, "symmetry": "Au (∥ b)", "relative_intensity": 1, "raman_active": false, "kinetic_energy": "O 90%"}, {"frequency_cm-1": 361, "symmetry": "Bg", "relative_intensity": null, "raman_active": true, "kinetic_energy": "O 83%"}, {"frequency_cm-1": 365, "symmetry": "Bu (⊥ b)", "relative_intensity": 31, "raman_active": false, "kinetic_energy": "O 70%, Mo 21%"}, {"frequency_cm-1": 378, "symmetry": "Au (∥ b)", "relative_intensity": 6, "raman_active": false, "kinetic_energy": "O 97%"}, {"frequency_cm-1": 392, "symmetry": "Bu (⊥ b)", "relative_intensity": 32, "raman_active": false, "kinetic_energy": "O 46%, Al 38%"}, {"frequency_cm-1": 404, "symmetry": "Au (∥ b)", "relative_intensity": 1, "raman_active": false, "kinetic_energy": "O 92%"}, {"frequency_cm-1": 414, "symmetry": "Ag", "relative_intensity": null, "raman_active": true, "kinetic_energy": "O 95%"}, {"frequency_cm-1": 424, "symmetry": "Bg", "relative_intensity": null, "raman_active": true, "kinetic_energy": "Al 44%, O 37%"}, {"frequency_cm-1": 451, "symmetry": "Bg", "relative_intensity": null, "raman_active": true, "kinetic_energy": "O 82%", "motion": "stretches W–O"}, {"frequency_cm-1": 451, "symmetry": "Ag", "relative_intensity": null, "raman_active": true, "kinetic_energy": "O 91%"}, {"frequency_cm-1": 452, "symmetry": "Bu (⊥ b)", "relative_intensity": 91, "raman_active": false, "kinetic_energy": "O 91%", "motion": "stretches W–O"}, {"frequency_cm-1": 465, "symmetry": "Bu (⊥ b)", "relative_intensity": 34, "raman_active": false, "kinetic_energy": "Al 56%, O 38%"}, {"frequency_cm-1": 478, "symmetry": "Au (∥ b)", "relative_intensity": 9, "raman_active": false, "kinetic_energy": "O 91%"}, {"frequency_cm-1": 499, "symmetry": "Ag", "relative_intensity": null, "raman_active": true, "kinetic_energy": "O 100%", "motion": "stretches W–O"}, {"frequency_cm-1": 502, "symmetry": "Bg", "relative_intensity": null, "raman_active": true, "kinetic_energy": "O 69%, Al 26%", "motion": "stretches W–O"}, {"frequency_cm-1": 505, "symmetry": "Ag", "relative_intensity": null, "raman_active": true, "kinetic_energy": "O 92%"}, {"frequency_cm-1": 512, "symmetry": "Au (∥ b)", "relative_intensity": 57, "raman_active": false, "kinetic_energy": "O 91%"}, {"frequency_cm-1": 517, "symmetry": "Bu (⊥ b)", "relative_intensity": 8, "raman_active": false, "kinetic_energy": "O 87%", "motion": "stretches W–O"}, {"frequency_cm-1": 517, "symmetry": "Ag", "relative_intensity": null, "raman_active": true, "kinetic_energy": "O 97%", "motion": "stretches W–O"}, {"frequency_cm-1": 527, "symmetry": "Bg", "relative_intensity": null, "raman_active": true, "kinetic_energy": "O 95%", "motion": "stretches W–O"}, {"frequency_cm-1": 534, "symmetry": "Bu (⊥ b)", "relative_intensity": 60, "raman_active": false, "kinetic_energy": "O 92%", "motion": "stretches W–O"}, {"frequency_cm-1": 554, "symmetry": "Au (∥ b)", "relative_intensity": 26, "raman_active": false, "kinetic_energy": "O 95%", "motion": "stretches W–O"}, {"frequency_cm-1": 558, "symmetry": "Bg", "relative_intensity": null, "raman_active": true, "kinetic_energy": "O 83%, Al 16%", "motion": "stretches Al–O"}, {"frequency_cm-1": 566, "symmetry": "Bu (⊥ b)", "relative_intensity": 6, "raman_active": false, "kinetic_energy": "O 90%"}, {"frequency_cm-1": 578, "symmetry": "Bg", "relative_intensity": null, "raman_active": true, "kinetic_energy": "O 92%", "motion": "stretches W–O and Al–O"}, {"frequency_cm-1": 597, "symmetry": "Au (∥ b)", "relative_intensity": 31, "raman_active": false, "kinetic_energy": "O 96%", "motion": "stretches W–O"}, {"frequency_cm-1": 608, "symmetry": "Bu (⊥ b)", "relative_intensity": 59, "raman_active": false, "kinetic_energy": "O 95%", "motion": "stretches W–O"}, {"frequency_cm-1": 611, "symmetry": "Ag", "relative_intensity": null, "raman_active": true, "kinetic_energy": "O 96%", "motion": "stretches W–O"}, {"frequency_cm-1": 641, "symmetry": "Bu (⊥ b)", "relative_intensity": 53, "raman_active": false, "kinetic_energy": "O 92%", "motion": "stretches W–O and Al–O"}, {"frequency_cm-1": 645, "symmetry": "Bg", "relative_intensity": null, "raman_active": true, "kinetic_energy": "O 96%", "motion": "stretches W–O"}, {"frequency_cm-1": 648, "symmetry": "Ag", "relative_intensity": null, "raman_active": true, "kinetic_energy": "O 96%", "motion": "stretches W–O"}, {"frequency_cm-1": 653, "symmetry": "Au (∥ b)", "relative_intensity": 0, "raman_active": false, "kinetic_energy": "O 99%", "motion": "stretches W–O"}, {"frequency_cm-1": 677, "symmetry": "Bg", "relative_intensity": null, "raman_active": true, "kinetic_energy": "O 94%", "motion": "stretches W–O"}, {"frequency_cm-1": 683, "symmetry": "Ag", "relative_intensity": null, "raman_active": true, "kinetic_energy": "O 98%", "motion": "stretches W–O"}, {"frequency_cm-1": 754, "symmetry": "Au (∥ b)", "relative_intensity": 7, "raman_active": false, "kinetic_energy": "O 99%", "motion": "stretches W–O"}, {"frequency_cm-1": 778, "symmetry": "Bu (⊥ b)", "relative_intensity": 0, "raman_active": false, "kinetic_energy": "O 98%", "motion": "stretches W–O"}, {"frequency_cm-1": 801, "symmetry": "Bg", "relative_intensity": null, "raman_active": true, "kinetic_energy": "O 92%", "motion": "stretches W–O"}, {"frequency_cm-1": 818, "symmetry": "Au (∥ b)", "relative_intensity": 2, "raman_active": false, "kinetic_energy": "O 93%", "motion": "stretches W–O"}, {"frequency_cm-1": 828, "symmetry": "Ag", "relative_intensity": null, "raman_active": true, "kinetic_energy": "O 98%", "motion": "stretches W–O"}]}, "structure": {"cell": {"a": 5.115, "b": 5.579, "c": 10.339, "beta": 118.26}, "sites": [["Al", "2e", 0, 0.166, 0.25], ["W", "4g", 0.2576, 0.3404, 0.0026], ["Mo", "2f", 0.5, 0.8625, 0.25], ["O", "4g", 0.1916, 0.3867, 0.6066], ["O", "4g", 0.1984, 0.1351, 0.1392], ["O", "4g", 0.2546, 0.1167, 0.8688], ["O", "4g", 0.3023, 0.3773, 0.3807]], "relaxed_in": "r²SCAN+U (U = 3 eV on W and 2.7 eV on Mo)", "starting_structure": "a calculated one from the Alexandria database"}, "ground_state": {"method": "r²SCAN+U", "program": "dft", "energy_above_hull_meV_per_atom": 66, "magnetic_order": "antiferromagnetic"}, "notes_on_the_results": {"notes": ["The second strongest line, at 452 cm⁻¹, is 91% as strong as the strongest, so a small error could make them change places.", "The Born charges, as means over directions and each element's atoms, are 3.85 for Al, 6.11 for W, 3.67 for Mo and −2.47 for O. A line's dipole needn't follow from the mean Born charges, since their principal values run from 4.87 to 7.54 for W and from −4.66 to −0.95 for O.", "The remaining notes are on the crystal's structure and ground state.", "A U works against bonds between atoms of Mo or W, and favours moments in their place. In this crystal, atoms of Mo or W have moments, and their polyhedra share edges or faces. Not all such neighbours really bond. But if these do, their moments, their couplings and the gap may be false, and a form with shorter bonds may be more stable. An oxide may also seem much more stable than it is: of 36 with such moments, the U lowered the energy above the hull in 28, and by over 100 meV per atom in 11."]}, "run_times": {"this_property": ["r²SCAN+U finite-difference Γ-point phonons with their ground state (48 atoms, 36 k-points, spin-polarised): 47 min on 16 vCPUs (Intel Xeon).", "r²SCAN+U single point with Berry-phase polarisation, 37 runs (48 atoms, 72 k-points, spin-polarised): 38 s to 4.2 min each on 16 vCPUs, summing to 1.8 h.", "HSE06 single point (48 atoms, 8 k-points, spin-polarised): 9.8 min on 16 vCPUs (Intel Xeon).", "HSE06 DFPT permittivity and Born charges with their ground state (48 atoms, 8 k-points, spin-polarised): 87 min on 32 vCPUs (Intel Xeon).", "Together these used 90 vCPU-hours."]}}